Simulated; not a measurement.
{"formula": "CaB2S4", "space_group": "R-3", "property": "band gap under pressure", "method": {"name": "r²SCAN, from cells of slightly less and more volume with the shape and atoms relaxed, at 0 K", "program": "dft", "known_error": "In our tests of r²SCAN on nine mostly stiff crystals without moments, the gap's dE/d ln V was on average 1.0 eV from the measured one and its dE/dP 7 meV per GPa, though a soft crystal's error per GPa can be many times that."}, "notes": ["The remaining notes are on the crystal's structure and ground state.", "The gap in r²SCAN is typically 20 to 30% too narrow, by our tests."], "structure": {"cell": {"a": 8.559, "c": 20.776}, "sites": [["Ca", "3a", 0, 0, 0], ["Ca", "6c", 0, 0, 0.1886], ["B", "18f", 0.0382, 0.2197, 0.583], ["S", "18f", 0.0406, 0.2353, 0.4128], ["S", "18f", 0.0456, 0.2743, 0.9079]], "relaxed_in": "r²SCAN", "starting_structure": "a guess, made by putting other elements into another crystal's structure, and relaxing or resizing it with learned potentials"}, "values": {"gap_slope_with_pressure_meV_per_GPa": -101, "gap_slope_with_log_volume_eV": 2.76, "least_direct_gap_slope_with_log_volume_eV": 2.76, "hydrostatic_bulk_modulus_GPa": 27.2}, "ground_state": {"method": "r²SCAN", "program": "dft", "energy_above_hull_meV_per_atom": 41, "band_gap_eV": 3.19, "magnetic_order": "none"}, "notes_on_the_results": {"notes": ["With 2% less and more volume (steps of 0.02 in ln V), and the shape and atoms relaxed, the pressure changes by +0.58 and −0.51 GPa, which is a bulk modulus of 27.2 GPa. Each 1% of volume changes a by 0.17% and c by 0.65%.", "The r²SCAN gap changes by −57 meV when squeezed and by +54 meV when stretched, so dE/d ln V is 2.76 eV and dE/dP is −101.5 meV per GPa.", "The gap stays direct, so the least direct gap has nearly the same slope.", "The remaining notes are on the crystal's structure and ground state.", "Another structure of this formula, one built by analogy with a form of CaGa₂S₄, in space group Cccm, lies 41 meV per atom below the crystal."]}, "run_times": {"this_property": ["r²SCAN relaxation in a fixed cell, 7 runs (21 atoms, 98 k-points): from 8 s to 41 s (both of those: 6 steps) on 16 vCPUs, summing to 2.5 min.", "r²SCAN single point with band energies, 3 runs (21 atoms, 3×3×3 k-mesh, bands at 31 k-points): 11 to 12 s each on 16 vCPUs (Intel Xeon), summing to 34 s.", "Together these used 49 vCPU-minutes."]}}